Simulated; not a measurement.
{"formula": "Ba2CaTeO6", "space_group": "Fm-3m", "property": "point defect", "of": {"defect": "Ca on Te's site"}, "method": {"name": "HSE06 supercell at one k-point, with the atoms held where r²SCAN left them after a search in PBEsol, and corrected for its size", "program": "VASP 6.6.1, with our DFT code for the band gap and the permittivities, and pydefect 0.10.1 for the correction", "known_error": "This sort of defect wasn't checked systematically, but donors' levels deeper than 0.1 eV were 0.3 eV from measured ones on average, and anion vacancies' 0.5 eV; it binds localised holes less deeply than our study in r²SCAN, by up to 2 eV in the widest gaps."}, "notes": ["VASP then ran HSE06 on seven of the defect's structures and on the perfect cell, with the atoms held. Those are the states that were stable in r²SCAN or might become so, and the hybrid hasn't tested any other charge. The valence-band top is the perfect cell's highest level, moved by r²SCAN's step from its k-point to the true top, and the gap of 5.2 eV is HSE06's by our DFT code. These values leave out spin–orbit coupling, which hardly changes the ground state's gap.", "Each charge's spin was chosen at a k-point that splits degenerate levels, and in PBEsol unless another came close there, so a higher one may be the true one. This Ca has no valence electron left to give once the defect's charge is −4, so at −2 the further holes are on the host's atoms. Only the nearest neighbours are listed, so longer bonds may be left out.", "The remaining notes are on the crystal's structure and ground state.", "The gap in r²SCAN is typically 20 to 30% too narrow, by our tests."], "caution": "Some of these results are doubtful; see the notes after them.", "structure": {"cell": {"a": 8.409}, "sites": [["Ba", "8c", 0.25, 0.25, 0.25], ["Ca", "4a", 0, 0, 0], ["Te", "4b", 0.5, 0.5, 0.5], ["O", "24e", 0.2705, 0, 0]], "relaxed_in": "r²SCAN", "starting_structure": "a calculated one from the Materials Project"}, "values": {"host_band_gap_eV": 5.22, "stable_charges": null, "transition_levels": [{"charges": "+1/-1", "above_valence_band_eV": null, "below_conduction_band_eV": null}, {"charges": "-1/-2", "above_valence_band_eV": 1.72, "below_conduction_band_eV": 3.5}, {"charges": "-2/-4", "above_valence_band_eV": 2.5, "below_conduction_band_eV": 2.72}]}, "ground_state": {"method": "r²SCAN", "program": "our DFT code", "energy_above_hull_meV_per_atom": 0, "magnetic_order": "none"}, "notes_on_the_results": {"notes": ["Charges from +2 to −4 were calculated, in a supercell of 60 atoms whose images lie 10.3 Å apart. There, at one mean-value k-point, away from Γ, VASP relaxed 29 defect structures with PBEsol, and then, with r²SCAN, the best at each charge that the defect held. A relaxation stops, often at its first step in the second functional, once it is predicted to gain under 4 meV more in the first or 8 meV in the second, and that gain is counted. One that runs out of steps may have up to 50 meV left. The size correction (after Kumagai and Oba) uses a static permittivity of 17.1.", "At a charge of 0 it was run only without spin, between two states that have spin. So a lower state there may have been missed, and the level that skips it isn't settled.", "As the Fermi level rises through the gap, the defect's charge seems to go from +1 to −1, then −2, then −4. (+1/−1) isn't settled, and came out 1.03 eV above the valence-band top and 4.19 eV below the conduction-band bottom. It takes more than one electron at once (negative U), and there the charge 0 lies 0.69 eV higher. (−1/−2) lies 1.72 eV above the valence-band top and 3.50 eV below the conduction-band bottom. (−2/−4) lies 2.50 eV above the valence-band top and 2.72 eV below the conduction-band bottom. It takes more than one electron at once (negative U), and there the charge −3 lies 0.24 eV higher.", "Counting from the valence-band top, the study from r²SCAN's energies, in the same gap, has (+1/0) at 0.66 eV; (0/−1) at 1.00 eV; (−1/−2) at 2.07 eV; (−2/−3) unsettled at 2.25 eV; (−3/−4) at 2.67 eV. That study's energy at a charge of −3 isn't plain r²SCAN's, whose self-interaction tends to spread a carrier. The trapped hole's energy is taken from its orbital, as calculated in the same structure without that carrier. Not all of that study's levels are settled.", "At a charge of −4, it has 6 O at 2.22 Å, where Te had 6 O at 1.93 Å. At a charge of −2, it has 6 O at 2.14 to 2.25 Å, where Te had 6 O at 1.93 Å, and 2 O atoms have moved 0.9 Å off their sites, and two O have formed a bond of 1.48 Å. At a charge of −1, with one unpaired electron and 75% of the atoms' spin on two O, it has 6 O at 2.13 to 2.23 Å, where Te had 6 O at 1.93 Å, and 2 O atoms have moved 0.9 to 1.0 Å off their sites, and two O have formed a bond of 1.48 Å. At a charge of +1, with three unpaired electrons and 89% of the atoms' spin on seven O, it has 6 O at 2.12 to 2.29 Å, where Te had 6 O at 1.93 Å, and 3 O atoms have moved 0.8 to 1.0 Å off their sites, and two O have formed a bond of 1.41 Å.", "At a charge of +1, HSE06 leaves a force of 0.9 eV/Å, net of any in the perfect cell, on an atom, so that state might gain up to some tenths of an eV by relaxing. With self-interaction taken out, the study in r²SCAN traps a hole 2.67 eV from the valence-band top, at a charge of −3. Methods can differ by half an eV or more on such a carrier, even on one structure.", "HSE06 often makes so wide a gap too narrow, by a few tenths of an eV or, in the widest, by over 2 eV, so levels may lie further from one edge or both than is given, and one just inside the true gap may be missed."]}, "run_times": {"this_property": ["Our DFT code, HSE06 single point with band energies (10 atoms, 4×4×4 k-mesh, bands at 1 k-point): 30 s on 16 vCPUs (AMD EPYC).", "Our DFT code, r²SCAN single point with band energies (10 atoms, 5×5×5 k-mesh, bands at 4 k-points): 4 s on 4 vCPUs (AMD EPYC).", "Our DFT code, r²SCAN DFPT Γ-point phonons, permittivity and Born charges with their ground state (10 atoms, 4×4×4 k-mesh, further k-points of its own for the field's response): 63 s on 4 vCPUs (Intel Xeon Platinum 8488C).", "pydefect, finite-size charge corrections, 43 runs: 2 to 3 s each on 4 vCPUs, summing to 93 s.", "Its runs, timed or not, include those on the perfect crystal, and the semilocal search for the defect's structures."]}}